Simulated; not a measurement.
{"formula": "Y2Rh3Si", "space_group": "R-3m", "property": "orbital make-up of the electronic states", "method": {"name": "r²SCAN, with Löwdin's projections of the states", "program": "our DFT code", "known_error": "In our tests on 61 crystals, our DFT code and VASP agreed within 0.05 eV on a centre and 1 point on a share nine times in ten, but another choice of orbitals often changes a share by 10 to 60% of itself, and typically moves a centre by 0.1 eV, or by 0.3 for an early metal's d and 0.7 for a metal's p."}, "notes": ["Our DFT code projects the states on free atoms' orbitals, made orthogonal by Löwdin's method, and our own script averages over energy, so counts and shares are approximate.", "A shell's centre is the mean energy of the middle 80% of its filled states, over all its element's atoms, and its marks are the means around their 10% and 90% points. Its count includes its share of the bonds, so a formally empty shell has one too.", "Energies are from the Fermi level, and states are counted down to −12 eV, or −17 for Y 4d and Si 3p. A shell may have gaps between its marks, so its centre is a mean and needn't be a level. Weight in a distant band can pull a mark far out, and the centre too.", "Densities of states are of both spins, and are converged to about 5%, except beside narrow peaks and in dips. Those at the Fermi level are averaged over about 0.1 eV, so beside a steep edge they take in its tail.", "The rest of the states lies in shells that aren't named, such as most elements' outer s, or in no orbital, as between the atoms. Most metals' empty p shells aren't projected on, so their neighbours' counts and shares take in part of that weight.", "The d shell of Y is wide enough to take in part of the neighbours' states, so its weight in the filled states and at the Fermi level can be too high."], "structure": {"cell": {"a": 5.555, "c": 11.591}, "sites": [["Y", "6c", 0, 0, 0.3703], ["Rh", "9d", 0.5, 0, 0.5], ["Si", "3a", 0, 0, 0]], "relaxed_in": "r²SCAN", "starting_structure": "a calculated one from the Open Quantum Materials Database"}, "values": {"filled_shells": {"Y 4d": {"electrons_per_atom": 2.0, "centre_eV": -2.72, "lower_mark_eV": -5.3, "upper_mark_eV": -0.6}, "Rh 4d": {"electrons_per_atom": 8.4, "centre_eV": -2.7, "lower_mark_eV": -4.5, "upper_mark_eV": -1.1}, "Si 3p": {"electrons_per_atom": 2.8, "centre_eV": -3.84, "lower_mark_eV": -5.5, "upper_mark_eV": -1.0}}, "states_at_the_fermi_level_per_eV_per_atom": 0.49, "mean_states_per_eV_per_atom_in_ranges_from_the_fermi_level": {"−1.5 to 0 eV": 0.76, "−0.3 to 0 eV": 0.52, "0 to 0.3 eV": 0.47, "0 to 1.5 eV": 0.49}, "shares_at_the_fermi_level_percent": {"Rh 4d": 39, "Y 4d": 28, "Si 3p": 14, "the rest": 19}, "states_at_the_fermi_level_per_eV_per_atom_of_its_element": {"Y 4d": 0.42, "Rh 4d": 0.39, "Si 3p": 0.4}}, "ground_state": {"method": "r²SCAN", "program": "our DFT code", "energy_above_hull_meV_per_atom": 23, "magnetic_order": "none"}, "notes_on_the_results": {"notes": ["Within 1.5 eV of the Fermi level the density of states, per eV and atom and averaged over about 0.1 eV, is highest (1.61) at −1.40 eV. Within 1.5 eV of the Fermi level it is lowest (0.35) at +0.40 eV."]}, "run_times": {"this_property": ["Our DFT code, r²SCAN single point with density of states (6 atoms, 8×8×8 k-mesh, 15×15×15 k-mesh for the density of states): 11 s on 16 vCPUs (AMD EPYC)."]}}